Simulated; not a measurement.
{"formula": "Mg3Pt2AuGa3", "space_group": "P-62m", "property": "optical response and colour of a metal", "method": {"name": "r²SCAN", "program": "dft", "known_error": "In our tests on 21 metals, its reflectance near 633 nm missed the measured one by 4 percentage points in the median, but by 19 to 28 in copper, TiN and AuAl₂, and in an earlier test by 38 in VN."}, "notes": ["The spectrum is that of independent particles, without local fields or spin–orbit coupling. The free electrons' damping isn't calculated, but taken as 0.1 eV. The transitions between bands are smeared by 0.1 eV, and their lifetimes, which would smooth peaks and dips, are left out.", "A reflectance is a flat surface's at normal incidence, and the colour is that of its mirror reflection in daylight. They and ε are means over polarisations. The film is free-standing and has that mean ε, and the sunlight is AM1.5G. The sphere is far smaller than the wavelength, and a value for a range is a mean over photon energy.", "The lowest plasmon is taken as the first energy at which ε₁ rises through zero with an ε₂ under 2, or under 5 if that zero is sharp. The strongest peak of energy loss can lie far higher. Over 8 eV ε₁ often grazes zero, so the plasmon can be many eV wide, and another zero could have counted. Its energy hasn't been tested against measurement."], "values": {"unscreened_plasma_energy_of_free_electrons_eV": 5.4, "least_unscreened_plasma_energy_over_polarisations_eV": 5.06, "polarisation_of_plasmon_and_onset": "none, as they are those of the mean ε", "lowest_plasmon_eV": 14.53, "interband_onset_eV": null, "reflectance_percent": {"450 nm": 67, "550 nm": 77, "633 nm": 75, "650 nm": 75}, "permittivity_at_633_nm": {"ε1": -19, "ε2": 22}, "interband_ε2": {"0.5 eV": 79, "0.75 eV": 42, "1 eV": 43, "1.25 eV": 52, "1.5 eV": 36, "2 eV": 21, "3 eV": 5.7, "5 eV": 5.6}, "plasmonic_quality_−ε1/ε2_at_633_nm": 0.85, "colour_CIELAB": {"L*": 90, "a*": -4, "b*": 8, "C*": 9}, "sunlight_absorbed_by_an_opaque_piece_percent": 27, "daylight_through_a_10_nm_film_percent": 23, "width_of_hyperbolic_range_eV": 0.0, "absorption_of_a_small_sphere_in_water_um2_per_um3": {"400 to 700 nm": 22, "700 to 1350 nm": 2.9}, "mean_interband_ε2_from_800_to_2500_nm": 48}, "structure": {"cell": {"a": 7.215, "c": 3.375}, "sites": [["Mg", "3f", 0.3874, 0, 0], ["Pt", "2d", "1/3", "2/3", 0.5], ["Au", "1a", 0, 0, 0], ["Ga", "3g", 0.7102, 0, 0.5]], "relaxed_in": "r²SCAN", "starting_structure": "a calculated one from the Open Quantum Materials Database"}, "ground_state": {"method": "r²SCAN", "program": "dft", "energy_above_hull_meV_per_atom": 52, "magnetic_order": "none"}, "notes_on_the_results": {"notes": ["The free electrons' plasma energy is 5.40 eV (5.6 across c and 5.1 along c). With the transitions between bands, the lowest plasmon lies at 14.53 eV, where the mean ε₁ rises through zero and ε₂, with the free electrons' part, is 1.1.", "Up to 8 eV, the mean ε₂ of the transitions between bands has local peaks of 61 at 1.2 eV and 10 at 3.9 eV. It is already over 1 at 0.3 eV, the lowest energy that is looked at, so no onset is given. A clear window, in which it stays under 1 just above the plasmon, is looked for only where the plasmon lies under 5 eV.", "At 633 nm, depending on the polarisation, it reflects 77% across c and 71% along c, a contrast of 6 points.", "Between 0.5 and 5 eV, a small sphere of it in water absorbs with its most prominent peak at 2.94 eV, where its cross-section for each volume is 50 μm² per μm³ and ε is −3.0 + 4.9i for the polarisation that absorbs most. By 5 eV that cross-section has risen further, to 97. The sphere's plasmon needs ε₁ near −3.5 and a small ε₂.", "From 3.16 eV to 3.81 eV, ε₁ is negative for one polarisation and positive for another, and that is the widest of several such stretches. But to count as hyperbolic it has to be larger in size than ε₂ in both, and no such range is 0.05 eV wide. Within that stretch it comes nearest at 3.36 eV, where ε is 1.9 + 7.7i across c and −6.2 + 6.5i along c."]}, "run_times": {"this_property": ["r²SCAN single point with independent-particle optics (9 atoms, 468 k-points, 121 bands, k·p interpolation between the k-points): 78 s on 4 vCPUs (AMD EPYC)."]}}